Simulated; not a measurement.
{"formula": "RbCr3Se3", "space_group": "P6_3/m", "property": "band gap", "method": {"name": "HSE06, without phonons or spin–orbit coupling", "program": "dft", "known_error": "In our tests on 44 magnetic insulators of 3d metals, HSE06 missed the measured gap, mostly an edge of absorption, by 0.7 eV on average, and was usually too wide."}, "notes": ["HSE06 can open a false gap in a magnetic chalcogenide, pnictide or intermetallic compound of V, Cr, Fe, Co or Ni that is really a metal, or make a real gap far too wide: in one of our tests three times the measured one.", "The remaining notes are on the crystal's structure and ground state.", "r²SCAN can choose the wrong magnetic order, or give one to a crystal that really has none."], "values": {"band_gap_eV": 1.66, "gap_type": "direct", "valence_top_at": "M", "conduction_bottom_at": "M", "least_direct_gap_eV": 1.66}, "structure": {"cell": {"a": 9.325, "c": 4.532}, "sites": [["Rb", "2c", "1/3", "2/3", 0.25], ["Cr", "6h", 0.033, 0.2005, 0.25], ["Se", "6h", 0.338, 0.2817, 0.25]], "relaxed_in": "r²SCAN", "starting_structure": "a guess, made by putting other elements into another crystal's structure, and relaxing or resizing it with learned potentials"}, "ground_state": {"method": "r²SCAN", "program": "dft", "energy_above_hull_meV_per_atom": 0, "band_gap_eV": 0.88, "magnetic_order": "antiferromagnetic"}, "notes_on_the_results": {"notes": ["The valence bands are as high at K, to within 0.01 eV."]}, "run_times": {"this_property": ["HSE06 single point with band energies (14 atoms, 45 k-points, bands at 1 k-point, spin-polarised): 78 s on 16 vCPUs (Intel Xeon)."]}}